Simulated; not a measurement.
{"formula": "InSn2Bi", "space_group": "Pmmn", "property": "Mössbauer parameters", "of": {"nucleus": "119Sn"}, "method": {"name": "r²SCAN+rVV10", "program": "dft", "known_error": "In our tests its isomer shifts missed 27 measured ones by 0.12 mm/s on average, and its splittings were typically a quarter off, and too large for tin(II)."}, "notes": ["The parameters are for atoms at rest. Velocities are for the γ ray of 23.87 keV. The splitting has the sign of eQVzz, for the excited level's tabulated quadrupole moment Q of −132 mb (Stone, IAEA, INDC(NDS)-0833, 2021). A site's number counts its element's sites in the structure's order.", "The isomer shift is against CaSnO₃ or SnO₂, from the density at the nucleus by a straight line that is fitted to the measured shifts of 27 sites. How well it ranks similar crystals hasn't been tested.", "Spin–orbit coupling is left out, which can move the gradients at and beside In, Sn and Bi. In our tests it moved some heavy elements' by next to nothing, and Bi's in Bi₂Se₃ by over half.", "Where the asymmetry is near 1, the signs and Vzz's axis say little."], "values": {"sites": {"Sn1": {"isomer_shift_mm_per_s": 2.63, "quadrupole_splitting_mm_per_s": 0.85, "Vzz_1e21_V_per_m2": -10.3, "asymmetry": 0.04, "Vzz_axis": "along b (towards a neighbouring Sn)"}, "Sn2": {"isomer_shift_mm_per_s": 2.48, "quadrupole_splitting_mm_per_s": -0.48, "Vzz_1e21_V_per_m2": 5.16, "asymmetry": 0.86, "Vzz_axis": "along a (towards a neighbouring Sn)"}}, "mean_isomer_shift_mm_per_s": 2.56}, "structure": {"origin_choice": 2, "cell": {"a": 3.284, "b": 6.121, "c": 11.2}, "sites": [["In", "2a", 0.25, 0.25, 0.134], ["Sn", "2a", 0.25, 0.25, 0.6181], ["Sn", "2b", 0.25, 0.75, 0.6238], ["Bi", "2b", 0.25, 0.75, 0.1221]], "relaxed_in": "r²SCAN+rVV10", "starting_structure": "a calculated one from the Alexandria database"}, "ground_state": {"method": "r²SCAN+rVV10", "program": "dft", "energy_above_hull_meV_per_atom": 68, "magnetic_order": "none"}, "notes_on_the_results": {"notes": ["At Sn2, a coarser mesh of k-points changes the quadrupole splitting by 0.03 mm/s.", "By Löwdin's projections, Sn1's valence shell holds 1.60 s and 2.37 p electrons, of which the p orbital along the axis of Vzz holds 0.86 electrons, and the two across it 0.75 each on average; Sn2's valence shell holds 1.52 s and 2.45 p electrons, of which the p orbital along the axis of Vzz holds 0.78 electrons, and the two across it 0.84 each on average. These counts move charge from anions to cations, so they compare only between sites with like neighbours, and to about 0.03 electron. In our tests an imbalance of under 0.2 electron followed the gradient poorly. In a few test crystals an s electron was worth about +3.6 mm/s of shift, and a p electron −0.4.", "The remaining notes are on the crystal's structure and ground state.", "The crystal's relaxation began in space group P2_1/m with 8 atoms in the primitive cell, and ended within 0.03 Å of the higher symmetry of space group Pmmn."]}, "run_times": {"this_property": ["r²SCAN+rVV10 single point with electric field gradients, 2 runs (8 atoms): 15 s (864 k-points) and 26 s (1,800 k-points) on 16 vCPUs (AMD EPYC).", "r²SCAN+rVV10 single point (8 atoms, 396 k-points): 15 s on 16 vCPUs (AMD EPYC).", "Together these used 15 vCPU-minutes."]}}